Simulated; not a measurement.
{"formula": "AgCu3O2", "space_group": "R-3m", "property": "surface energy and band edges", "of": {"face": "(0 1 -1 5)", "terminations": ["AgCu, with O at 0.39 Å beneath it as cut", "O, with 2 Cu at 0.46 Å beneath it as cut"]}, "method": {"name": "r²SCAN on a slab", "program": "dft"}, "notes": ["The cut breaks 6.1 Ag–O (2.24 Å) and 2.0 Cu–O (1.82 Å) bonds per nm², besides 4.0 Ag–Cu (2.84 Å) and 4.0 Cu–Cu (2.84 Å) contacts, for the two new faces together.", "The slab's two sides differ, so its energy and stress are their means, and any pair of numbers is in the order of the terminations.", "The slab is bare and stoichiometric. A learned potential (PET-OMat) chose its cut.", "The remaining notes are on the crystal's structure and ground state.", "r²SCAN binds monovalent Cu in oxides too weakly against divalent Cu and the metal, by about 0.1 eV for each Cu atom in our test against measurement. So it makes Cu₂O unstable against CuO and Cu, though the real one is stable.", "r²SCAN puts Cu's and Ag's filled d levels too high, so such a compound's gap is typically 0.8 to 1.5 eV too narrow, and can close."], "caution": "Some of these results are doubtful; see the notes after them.", "values": {"mean_surface_energy_J_per_m2": null, "ionisation_energy_eV": null, "electron_affinity_eV": null}, "structure": {"cell": {"a": 5.671, "c": 9.123}, "sites": [["Ag", "3a", 0, 0, 0], ["Cu", "9e", 0.5, 0, 0], ["O", "6c", 0, 0, 0.2457]], "relaxed_in": "r²SCAN", "starting_structure": "a calculated one from the Open Quantum Materials Database", "slab": {"atoms": 120, "thickness_A": 17.1, "surface_cell": {"a": 5.67, "b": 17.46, "gamma": 90.0}}}, "ground_state": {"method": "r²SCAN", "program": "dft", "energy_above_hull_meV_per_atom": 77, "magnetic_order": "none"}, "notes_on_the_results": {"notes": ["As cut, the slab has an electric field inside, from a polar cut or from charge that passes between its sides, and it wasn't relaxed. Another termination of this face needn't have one. Such a field tilts a slab's levels, and makes its energy depend on its thickness. So its figures are unreliable, and none is given as a value.", "The remaining notes are on the crystal's structure and ground state.", "The crystal's relaxation moved far from the starting structure."], "on_the_method": {"known_error": "None applies, since it gives no value."}}, "run_times": {"this_property": ["The learned potential PET-OMat, first guess at the structure, which DFT may not use (6 atoms): 7 s on 4 vCPUs (Intel Xeon).", "The learned potential PET-OMat, screening and relaxations of candidate slabs, 3 runs (at most 128 atoms): from 51 s (1 face) to 8.0 min (12 faces) on 16 vCPUs (AMD EPYC), summing to 15 min.", "r²SCAN relaxation in a fixed cell, 6 runs (cell with vacuum): from 7 s (30 atoms, 16 k-points, 6 steps) to 6.6 min (120 atoms, 6 k-points, 5 steps) on 16 vCPUs, summing to 12 min.", "r²SCAN single point, 7 runs: from 12 s (6 atoms, 300 k-points) to 46 s (30 atoms, 25 k-points, cell with vacuum) on 4 vCPUs (Intel Xeon), summing to 3.4 min.", "r²SCAN single point, 9 runs: from 17 s (30 atoms, 25 k-points, cell with vacuum) to 13 min (120 atoms, 40 k-points, cell with vacuum) on 16 vCPUs, summing to 32 min.", "r²SCAN single point with band energies, 3 runs (cell with vacuum): from 11 s (42 atoms, 25 k-points, bands at 12 k-points) to 11 min (120 atoms, 12 k-points, bands at 14 k-points) on 16 vCPUs, summing to 12 min.", "r²SCAN single point with band energies, 2 runs (6 atoms, bands at 1 k-point): 5 s (200 k-points) and 6 s (175 k-points) on 4 vCPUs (Intel Xeon).", "HSE06 single point with band energies (6 atoms, 175 k-points, bands at 4 k-points): 24 s on 16 vCPUs (Intel Xeon).", "HSE06 single point, 2 runs (30 atoms, 9 k-points, cell with vacuum): 56 s to 1.8 min each on 16 vCPUs (Intel Xeon).", "Together these used 20 vCPU-hours.", "These runs were for 4 cuts of its faces together."]}}